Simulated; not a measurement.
{"formula": "NiSnS", "space_group": "P2_13", "property": "Mössbauer parameters", "of": {"nucleus": "119Sn"}, "method": {"name": "r²SCAN", "program": "dft", "known_error": "In our tests its isomer shifts missed 27 measured ones by 0.12 mm/s on average, and its splittings were typically a quarter off, and too large for tin(II)."}, "notes": ["The parameters are for atoms at rest. Velocities are for the γ ray of 23.87 keV. The splitting has the sign of eQVzz, for the excited level's tabulated quadrupole moment Q of −132 mb (Stone, IAEA, INDC(NDS)-0833, 2021).", "The isomer shift is against CaSnO₃ or SnO₂, from the density at the nucleus by a straight line that is fitted to the measured shifts of 27 sites. How well it ranks similar crystals hasn't been tested.", "Spin–orbit coupling is left out, which can move the gradients at and beside Sn. In our tests it moved some heavy elements' by next to nothing, and Bi's in Bi₂Se₃ by over half."], "caution": "The crystal's structure or ground state is in some doubt; see the notes after the results.", "values": {"sites": {"Sn": {"isomer_shift_mm_per_s": 2.36, "quadrupole_splitting_mm_per_s": -1.58, "Vzz_1e21_V_per_m2": 19.0, "asymmetry": 0, "Vzz_axis": "along ⟨111⟩ (towards a neighbouring S)"}}}, "structure": {"cell": {"a": 5.884}, "sites": [["Ni", "4a", 0.022, 0.022, 0.022], ["Sn", "4a", 0.375, 0.375, 0.375], ["S", "4a", 0.6267, 0.6267, 0.6267]], "relaxed_in": "r²SCAN", "starting_structure": "a calculated one, made by putting other elements into a structure from the Materials Project or the Crystallography Open Database and relaxing it with the learned potential PET-OMat"}, "ground_state": {"method": "r²SCAN", "program": "dft", "energy_above_hull_meV_per_atom": 0, "magnetic_order": "none"}, "notes_on_the_results": {"notes": ["By Löwdin's projections, Sn's valence shell holds 1.59 s and 2.30 p electrons, of which the p orbital along the axis of Vzz holds 0.60 electrons, and the two across it 0.85 each on average. These counts move charge from anions to cations, so they compare only between sites with like neighbours, and to about 0.03 electron. In our tests such counts followed large changes of a gradient, but not always those of about 10%. In a few test crystals an s electron was worth about +3.6 mm/s of shift, and a p electron −0.4.", "The remaining notes are on the crystal's structure and ground state.", "The ground state's bands, in r²SCAN, touch or overlap only slightly, and that functional can close a real gap."]}, "run_times": {"this_property": ["r²SCAN single point with electric field gradients (12 atoms, 1,024 k-points): 13 s on 16 vCPUs (AMD EPYC).", "r²SCAN single point with electric field gradients (12 atoms, 432 k-points): 22 s on 4 vCPUs (AMD EPYC).", "r²SCAN single point (12 atoms, 432 k-points): 29 s on 4 vCPUs (AMD EPYC).", "Together these used 6.9 vCPU-minutes."]}}